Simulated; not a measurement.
{"material": "amorphous SiO₂/largely crystalline HfO₂ with an oxide layer of 75% Mo and 25% Ge", "family": "dipole layers between amorphous silica and largely crystalline hafnia", "design": {"dopant": "Ge", "codopant": "Mo", "share": 75}, "added_cations_1e14_per_cm2": {"Ge": 1.81, "Mo": 5.44}, "method": "Learned potentials made this structure. NEP89 quenched the two films, and PET-MAD relaxed them, and then, with every mass set to 25 u, melted the middle of the stack at 5000 K, held it at 3200 K for 4.5 ps, cooled it to 1400 K in 9 ps and then to 100 K, and relaxed it. r²SCAN at 500 eV (PAW, Γ point, dipole correction) then relaxed it for up to 12 steps, towards 0.12 eV/Å. Atoms tagged 0 stayed where the potentials put them, and those tagged 2 moved as one body. The undoped stacks' and crystalline oxides' values were calculated beforehand in the DFT code, with the same PAW files. A threshold shift is the vacuum step of a blank, which is the same stack with a layer of HfO₂, less this stack's.", "check_against_measurements": "This method missed its check: for six elements, differences between mean shifts were 0.32 V off, where 0.25 was allowed and predicting no change gives 0.44. That supports a large change's direction, and not its size. The other quantities are unchecked. No measured shift was compared for Ge. No measured shift was compared for Mo.", "limits": "There is no silicon channel, gate metal or fixed charge, and the layer was put at the interface by hand. The potentials have no explicit long-range electrostatics. PET-MAD's energies favour large dipoles more than r²SCAN's do, so it probably exaggerates differences between layers. The slab's free faces can set its gap. The melt's height is fixed by an assumed volume for each oxide, which the added thickness mostly repeats.", "note": "This is one small glass. Its step scatters from glass to glass by 0.6 to 1.2 V, depending on the layer, so only the mean of many is a prediction. A state's shares are as the DFT code divides it among the atoms, and another division would give other shares.", "zero_of_the_shifts": "The blank only adds HfO₂ to HfO₂, which should shift nothing, yet its vacuum step lies 0.26 ± 0.05 V from that of the stack with no layer, for an unknown cause. So the zero of these shifts is unsure by about that much, and those from the blank were mostly more negative than the measured ones. This layer's mean shift is negative from the blank and positive from the stack with no layer, so the calculation doesn't show which way it moves a threshold.", "threshold_shift_of_all_cells_V": {"mean": -0.179, "standard_error": 0.084, "cells": 123, "mean_from_the_stack_with_no_layer": 0.086}, "r2SCAN": {"vacuum_step_hafnia_less_silica_eV": -1.155, "slab_gap_eV": 2.381, "highest_filled_state_shares": {"O": 0.94, "Si": 0.0, "Hf": 0.05, "Mo": 0.01, "Ge": 0.0}, "lowest_empty_state_shares": {"O": 0.4, "Si": 0.01, "Hf": 0.01, "Mo": 0.57, "Ge": 0.0}, "threshold_shift_V": -0.686, "largest_force_left_eV_per_angstrom": 0.083, "dopants": {"Ge": {"effective_coordination_number": 4.24, "oxygen_bond_angstrom": 1.781, "share_of_its_oxygens_on_Si": 0.22, "share_of_its_oxygens_on_Hf": 0.33}, "Mo": {"effective_coordination_number": 3.91, "oxygen_bond_angstrom": 1.785, "share_of_its_oxygens_on_Si": 0.2, "share_of_its_oxygens_on_Hf": 0.32}}, "Si_O_Si_bridges": 44, "oxygens_on_one_Si": 8, "O_O_bonds": 0}, "structure_from_the_learned_potentials": {"cell_angstrom": [10.5, 10.5, 31.0], "elements": "O Si O Si O O Si Si O Si O Si O O O O Si O O O O Si Si O O O Si O O O O O Si O O O O Si O O O O Si O O Si Si Si O O O Si O O Si O O O O O O Si Si O O O O O Si Si Si Si O Hf O O Hf O O O Hf Hf O O O Hf O Hf O Hf O O Hf O O O O Hf O O O O O Hf Hf O O Hf Hf O O Hf Hf O Hf O O Hf O O O O O O O O Hf O Hf O Hf O O O O O O Hf O O O Hf Hf Hf Mo Ge O O O O O O O O Ge O O Mo O Mo O O O Mo O Mo O O O Mo O O O O", "tags": "001110000111110001010111100110010101011101101011111100110110000000000011112222222112121111212222121111112121222222222121111222211122121211112111111111111111111111111111111111", "positions_angstrom": [[10.264, 2.8, 5.688], [2.263, 7.018, 7.232], [5.945, 9.274, 16.499], [8.814, 1.239, 11.029], [4.105, 7.736, 10.844], [3.798, 2.827, 8.477], [10.419, 5.594, 7.728], [8.931, 3.667, 6.197], [3.517, 6.931, 6.229], [5.259, 8.204, 11.875], [4.781, 1.364, 10.369], [3.706, 2.584, 10.095], [7.87, 4.647, 12.342], [5.811, 9.541, 11.174], [2.628, 7.058, 8.813], [5.298, 7.05, 8.053], [6.586, 6.3, 8.645], [10.274, 0.411, 10.993], [7.691, 7.498, 8.71], [8.817, 6.55, 10.9], [1.378, 5.684, 7.049], [8.894, 3.458, 12.88], [3.125, 8.452, 14.067], [9.107, 2.552, 10.145], [2.382, 3.915, 12.802], [4.754, 1.205, 6.536], [3.985, 2.627, 6.873], [7.492, 0.641, 10.331], [9.589, 10.066, 13.726], [5.816, 10.239, 8.506], [1.142, 0.468, 6.318], [4.525, 8.616, 13.275], [9.658, 3.0, 8.758], [1.275, 1.595, 13.212], [2.437, 2.69, 6.324], [10.41, 3.575, 12.241], [10.167, 6.987, 8.504], [7.399, 5.947, 11.45], [4.135, 3.982, 10.806], [9.88, 8.205, 20.452], [7.506, 3.908, 5.41], [1.476, 8.526, 10.772], [5.94, 0.22, 10.077], [3.308, 9.922, 7.628], [8.861, 3.509, 14.525], [5.055, 7.336, 6.466], [0.381, 9.602, 10.15], [9.043, 7.442, 9.569], [6.525, 5.593, 10.112], [8.449, 1.928, 12.465], [9.441, 8.909, 9.998], [3.35, 4.88, 11.92], [1.452, 8.335, 6.724], [1.031, 9.946, 8.725], [2.598, 7.362, 10.398], [2.175, 2.328, 10.771], [5.306, 8.948, 6.242], [2.357, 5.967, 11.2], [6.484, 7.135, 12.14], [5.923, 6.235, 5.6], [10.247, 4.506, 8.91], [1.723, 9.815, 7.303], [6.281, 4.722, 6.172], [6.855, 5.044, 7.661], [4.933, 3.802, 6.244], [8.547, 2.899, 7.579], [9.44, 5.187, 6.506], [0.447, 2.175, 8.173], [0.943, 2.064, 6.603], [4.836, 10.209, 7.201], [1.377, 2.83, 12.167], [8.294, 3.079, 16.002], [3.191, 5.738, 19.608], [0.767, 9.66, 19.67], [0.726, 6.363, 25.526], [0.721, 8.804, 25.588], [9.476, 2.417, 25.165], [2.472, 6.412, 23.568], [4.222, 6.362, 25.525], [2.473, 1.164, 23.584], [2.472, 7.658, 25.157], [2.444, 7.182, 18.202], [5.96, 7.912, 19.798], [9.472, 9.137, 23.774], [9.149, 2.673, 19.553], [5.975, 2.416, 25.165], [4.287, 10.497, 21.972], [5.954, 1.361, 21.454], [0.858, 1.142, 18.507], [2.629, 6.5, 21.421], [5.97, 6.416, 23.567], [4.11, 3.272, 18.052], [0.725, 4.999, 24.049], [2.473, 3.882, 23.768], [7.724, 8.805, 25.59], [0.724, 3.561, 25.584], [7.754, 0.016, 21.962], [9.473, 7.66, 25.158], [4.468, 0.729, 15.246], [4.212, 5.195, 21.906], [6.76, 2.501, 15.714], [5.472, 2.295, 13.19], [4.186, 2.52, 21.592], [9.418, 6.517, 21.386], [4.223, 10.251, 24.066], [9.38, 0.11, 19.884], [9.476, 6.412, 23.571], [4.289, 3.933, 20.07], [7.724, 10.252, 24.068], [5.975, 3.887, 23.77], [7.724, 1.119, 25.542], [2.474, 2.414, 25.166], [0.723, 10.251, 24.066], [9.477, 3.882, 23.766], [7.727, 4.999, 24.047], [0.727, 1.117, 25.542], [4.221, 8.803, 25.586], [9.531, 1.46, 21.467], [4.224, 1.117, 25.541], [5.995, 2.696, 19.855], [1.242, 8.721, 17.999], [6.51, 6.517, 17.385], [0.724, 0.014, 21.833], [5.974, 9.141, 23.778], [7.727, 3.562, 25.58], [5.974, 1.168, 23.584], [5.972, 7.659, 25.157], [6.015, 10.369, 20.043], [7.901, 9.265, 20.372], [5.981, 5.193, 19.97], [4.223, 4.998, 24.049], [2.472, 9.137, 23.775], [7.758, 5.184, 21.874], [9.474, 1.163, 23.585], [2.281, 8.112, 20.223], [7.722, 6.364, 25.52], [4.312, 7.774, 21.692], [2.306, 1.549, 21.496], [0.75, 5.742, 21.794], [4.195, 8.518, 18.127], [4.223, 3.56, 25.582], [7.589, 3.889, 20.204], [4.209, 9.302, 20.345], [5.974, 6.558, 21.449], [3.893, 5.706, 14.951], [10.036, 2.201, 18.098], [4.197, 3.785, 15.202], [8.213, 4.191, 17.17], [0.233, 3.785, 17.6], [0.73, 6.132, 18.604], [4.376, 5.413, 13.038], [9.087, 1.807, 16.672], [3.21, 8.876, 15.634], [0.623, 2.585, 21.684], [4.282, 9.838, 16.579], [7.682, 7.709, 21.66], [5.301, 6.544, 15.192], [5.184, 2.313, 14.836], [0.848, 0.15, 15.704], [9.785, 5.363, 17.874], [1.918, 9.283, 13.392], [2.139, 2.444, 16.549], [3.836, 0.541, 17.764], [0.682, 0.033, 14.036], [2.657, 6.897, 14.133], [2.798, 2.048, 18.04], [3.049, 5.996, 16.558], [2.628, 0.142, 20.006], [2.45, 2.855, 19.776], [6.299, 8.081, 17.923], [8.833, 5.564, 19.551], [9.599, 6.376, 16.551], [7.906, 8.723, 18.31], [7.739, 2.535, 21.699]]}, "structure_after_r2SCAN": {"cell_angstrom": [10.5, 10.5, 31.0], "elements": "O Si O Si O O Si Si O Si O Si O O O O Si O O O O Si Si O O O Si O O O O O Si O O O O Si O O O O Si O O Si Si Si O O O Si O O Si O O O O O O Si Si O O O O O Si Si Si Si O Hf O O Hf O O O Hf Hf O O O Hf O Hf O Hf O O Hf O O O O Hf O O O O O Hf Hf O O Hf Hf O O Hf Hf O Hf O O Hf O O O O O O O O Hf O Hf O Hf O O O O O O Hf O O O Hf Hf Hf Mo Ge O O O O O O O O Ge O O Mo O Mo O O O Mo O Mo O O O Mo O O O O", "tags": "001110000111110001010111100110010101011101101011111100110110000000000011112222222112121111212222121111112121222222222121111222211122121211112111111111111111111111111111111111", "positions_angstrom": [[10.264, 2.8, 5.688], [2.263, 7.018, 7.232], [6.653, 9.272, 15.994], [8.886, 1.258, 11.051], [4.148, 7.748, 10.838], [3.798, 2.827, 8.477], [10.419, 5.594, 7.728], [8.931, 3.667, 6.197], [3.517, 6.931, 6.229], [5.372, 8.201, 11.801], [4.842, 1.371, 10.377], [3.758, 2.573, 10.081], [7.989, 4.647, 12.329], [5.918, 9.512, 11.073], [2.628, 7.058, 8.813], [5.298, 7.05, 8.053], [6.586, 6.3, 8.645], [10.321, 0.409, 10.988], [7.691, 7.498, 8.71], [8.882, 6.524, 10.861], [1.378, 5.684, 7.049], [9.064, 3.505, 12.868], [3.403, 8.47, 14.076], [9.148, 2.574, 10.163], [2.538, 3.905, 12.79], [4.754, 1.205, 6.536], [3.985, 2.627, 6.873], [7.537, 0.703, 10.36], [9.8, 9.941, 13.711], [5.816, 10.239, 8.506], [1.142, 0.468, 6.318], [4.746, 8.678, 13.215], [9.658, 3.0, 8.758], [1.332, 1.6, 13.198], [2.437, 2.69, 6.324], [10.558, 3.633, 12.196], [10.167, 6.987, 8.504], [7.478, 5.922, 11.425], [4.187, 3.993, 10.729], [10.707, 8.41, 20.067], [7.506, 3.908, 5.41], [1.514, 8.536, 10.775], [6.004, 0.244, 10.056], [3.308, 9.922, 7.628], [9.117, 3.618, 14.509], [5.055, 7.336, 6.466], [0.402, 9.594, 10.154], [9.052, 7.451, 9.557], [6.572, 5.571, 10.104], [8.65, 1.945, 12.511], [9.459, 8.909, 10.008], [3.426, 4.888, 11.849], [1.452, 8.335, 6.724], [1.031, 9.946, 8.725], [2.636, 7.376, 10.397], [2.254, 2.31, 10.778], [5.306, 8.948, 6.242], [2.401, 5.976, 11.195], [6.591, 7.143, 12.077], [5.923, 6.235, 5.6], [10.247, 4.506, 8.91], [1.723, 9.815, 7.303], [6.281, 4.722, 6.172], [6.855, 5.044, 7.661], [4.933, 3.802, 6.244], [8.547, 2.899, 7.579], [9.44, 5.187, 6.506], [0.447, 2.175, 8.173], [0.943, 2.064, 6.603], [4.836, 10.209, 7.201], [1.493, 2.841, 12.173], [8.709, 3.146, 16.024], [3.994, 5.943, 19.253], [1.568, 9.863, 19.338], [1.602, 6.56, 25.123], [1.596, 9.002, 25.185], [10.351, 2.614, 24.762], [3.347, 6.609, 23.164], [5.097, 6.559, 25.122], [3.348, 1.362, 23.18], [3.347, 7.855, 24.754], [3.241, 7.406, 17.879], [6.861, 8.104, 19.382], [10.348, 9.334, 23.371], [10.133, 2.94, 19.255], [6.85, 2.614, 24.762], [5.098, 10.71, 21.551], [6.824, 1.588, 21.05], [1.658, 1.3, 18.233], [3.497, 6.725, 21.05], [6.845, 6.613, 23.164], [4.873, 3.332, 17.7], [1.6, 5.196, 23.646], [3.348, 4.08, 23.365], [8.599, 9.002, 25.186], [1.599, 3.758, 25.181], [8.634, 0.218, 21.562], [10.348, 7.858, 24.755], [5.043, 0.688, 14.848], [5.077, 5.406, 21.51], [7.159, 2.569, 15.817], [6.138, 2.527, 13.162], [5.065, 2.739, 21.204], [10.262, 6.706, 20.99], [5.098, 10.448, 23.662], [10.191, 0.338, 19.485], [10.351, 6.61, 23.168], [5.114, 4.123, 19.661], [8.6, 10.45, 23.665], [6.85, 4.084, 23.367], [8.6, 1.316, 25.139], [3.349, 2.612, 24.763], [1.598, 10.448, 23.663], [10.352, 4.08, 23.363], [8.602, 5.196, 23.644], [1.602, 1.315, 25.139], [5.096, 9.0, 25.183], [10.375, 1.695, 21.082], [5.1, 1.314, 25.138], [6.828, 2.882, 19.422], [1.96, 8.868, 17.696], [7.444, 6.693, 16.968], [1.633, 0.194, 21.397], [6.85, 9.338, 23.375], [8.602, 3.759, 25.177], [6.849, 1.366, 23.18], [6.848, 7.856, 24.754], [6.884, 10.568, 19.677], [8.739, 9.456, 19.971], [6.799, 5.393, 19.544], [5.098, 5.196, 23.646], [3.347, 9.335, 23.372], [8.612, 5.377, 21.44], [10.349, 1.361, 23.182], [3.128, 8.368, 19.885], [8.597, 6.562, 25.117], [5.206, 7.982, 21.276], [3.183, 1.751, 21.118], [1.612, 5.97, 21.39], [5.039, 8.644, 17.802], [5.098, 3.757, 25.179], [8.42, 4.096, 19.684], [5.105, 9.498, 19.937], [6.848, 6.738, 21.041], [4.436, 5.714, 14.76], [10.809, 2.291, 17.764], [4.618, 3.804, 14.99], [8.779, 4.23, 17.238], [0.909, 3.816, 17.0], [1.56, 6.219, 18.138], [4.567, 5.446, 12.835], [9.589, 1.871, 16.565], [3.707, 8.959, 15.604], [1.5, 2.755, 21.396], [5.028, 9.903, 16.244], [8.536, 7.911, 21.274], [5.915, 6.469, 14.85], [5.689, 2.362, 14.756], [0.999, 0.154, 15.7], [10.617, 5.424, 17.495], [2.146, 9.268, 13.458], [3.002, 2.167, 16.288], [4.973, 0.68, 17.441], [0.86, -0.003, 14.036], [3.031, 6.911, 14.17], [3.671, 1.993, 17.83], [3.797, 6.057, 16.417], [3.537, 0.43, 19.479], [3.257, 3.039, 19.443], [7.174, 8.252, 17.491], [9.703, 5.779, 19.16], [10.269, 6.338, 16.139], [8.742, 8.98, 17.868], [8.582, 2.748, 21.242]]}, "run_times": ["melt and quench of 2 cells with the learned potential PET-MAD, 64 runs (174 atoms): 3,781 to 7,024 s each on 4 vCPUs (AMD EPYC, Intel Xeon).", "r²SCAN relaxation, 128 runs (174 atoms): 132 to 1,080 s each on 16 vCPUs (AMD EPYC, Intel Xeon).", "HSE06 single point, 3 runs (174 atoms): 662 to 1,084 s each on 16 vCPUs (AMD EPYC, Intel Xeon)."]}